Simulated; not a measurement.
{"material": "amorphous GeO₂", "defect": "C in place of O", "method": "These results are calculated by density functional theory, in the hybrid HSE06 unless a key names another functional. The film is modelled by 6 periodic cells, with no surface, which were chosen from 11 for a low energy and a wide gap. First the learned potential PET-MAD-S 1.6 quenched them from the melt at about 60 K/ps, with springs to keep hot anions from pairing. r²SCAN then aged each by keeping whichever of over 100 local disturbances lowered it, and r²SCAN+rVV10 relaxed it to zero stress. Plain r²SCAN then relaxed its atoms once more. Each site is a random O atom of a cell. The film only relaxes about the defect, and isn't melted or annealed with it, so an impurity that was there during growth may be bonded otherwise. Our plane-wave PAW DFT code relaxed each charge at fixed volume and spin, first in r²SCAN (500 eV) from distorted starts and from the neighbouring charges' structures, and then in HSE06 (450 eV) from the best of those, at the k-point (¼, ¼, ¼), with Γ too for the band edges. Spin–orbit coupling and zero-point motion are left out. Charged cells have Kumagai and Oba's correction, and vertical levels that of Gake et al., both in our own code, with the film's dielectric constants from perturbation theory in r²SCAN, at Γ in one to three of its cells.", "known_error": "In our tests, mostly on vacancies, H and main-group guests in oxides and nitrides, a site's thermodynamic level in HSE06 moved by 0.05 eV in VASP at the same structures (root mean square), by 0.2 in a cell four times as large, and by 0.2 with 60% more starts, which moved a mean of six sites by 0.1. Most hardly moved, and a few by 1 eV or more. Those starts moved HSE06's vertical levels by 0.4 eV, and formation energies in both HSE06 and r²SCAN by 0.2, apart from two sites in Si₃N₄. Where we compared them, HSE06's gaps of such cells lay from about 1.5 eV under measured ones (SiO₂ and AlN) to about 1 over (Nb₂O₅), so whether a level near an edge is in a real film's gap isn't settled.", "check_against_measurements": "In HSE06, eleven vertical levels in amorphous oxides were 0.9 eV from measured absorption, photoemission and detrapping energies (root mean square), which misses our bar of 0.6, though an absorption also has the attraction that these leave out. The error in a change was 1.2 eV, against 2.1 for predicting none. HSE06's thermodynamic levels in two silicate glasses failed against redox potentials in melts: under 80% of pairs were in order, and changes were worse than predicting none. A melt compensates each charge and these cells don't, and the errors follow the defect's charge, by about 1 eV for each unit.", "warnings": [], "definitions": "A level is the Fermi level at which two relaxed charges are equal in energy, whatever barrier lies between them. A vertical level keeps the atoms of its first charge, and has no attraction between electron and hole. Each method's edges are its own highest filled and lowest empty levels of the same cell with nothing added. They can be tail states, and they and the film's own traps can lie on the miscoordinated atoms that a fast quench leaves. U is the level at which a charge gains an electron less that at which it loses one. It is given only at sites where every carrier is on or beside the defect, so its mean needn't be the difference of the mean levels. A carrier counts as spread if under about half of it lies in a sphere of 15 atoms' volume. So small a cell can't hold a shallow, hydrogen-like state. A state with no unpaired electron is spin-restricted. Each method has its own state of each charge, which is the lowest that it found, except that one with a spread carrier has to be 0.7 eV lower to count, and one with a carrier trapped elsewhere 0.5 eV. Charges that weren't tried can be lower, as the film itself can trap further carriers. A bond is any contact within 0.45 Å of the covalent radii's sum that no third atom bridges at over 80°. Formation energies have the Fermi level at the method's own valence edge, and exchange atoms with graphite and O₂ molecules. They leave out what the glass itself gained, where undoing the defect shows a gain. An atom's spin or share is that in its Voronoi cell.", "charges_tried": ["+2", "+1", "0", "−1", "−2"], "site": "6 of 6", "place_angstrom": [2.43, 4.57, 4.33], "bonds_of_the_O_that_was_there_in_r2scan": "Ge at 1.73, Ge at 1.76 Å", "the_host_cells_atoms_by_number_of_bonds_in_r2scan": {"Ge": {"4": 36}, "O": {"2": 72}}, "structure_before_relaxing_made_from_the_r2scan_host": {"lattice_angstrom": [[12.216, -0.336, -0.375], [-0.352, 12.298, 0.174], [-0.378, 0.186, 11.481]], "positions_angstrom": {"Ge1": [4.86, 0.44, 0.19], "Ge2": [6.83, 8.52, 10.1], "Ge3": [-0.54, 3.35, 10.43], "Ge4": [0.73, 9.36, 10.86], "Ge5": [4.32, 2.21, 8.97], "Ge6": [9.07, 8.0, 1.31], "Ge7": [1.39, 0.42, 5.83], "Ge8": [5.92, 10.61, 8.27], "Ge9": [1.84, 3.31, 5.37], "Ge10": [2.24, 6.26, 4.77], "Ge11": [1.4, 2.48, 8.1], "Ge12": [11.34, 9.26, 7.46], "Ge13": [0.03, 0.58, 3.05], "Ge14": [2.13, 7.08, 8.0], "Ge15": [7.05, 9.04, 5.98], "Ge16": [1.27, 8.75, 3.51], "Ge17": [6.58, 1.39, 7.22], "Ge18": [6.08, 2.75, 1.65], "Ge19": [10.29, 5.98, 3.48], "Ge20": [3.29, 4.46, 1.14], "Ge21": [4.14, 5.23, 9.86], "Ge22": [1.81, 9.72, 6.42], "Ge23": [4.03, 10.02, 10.54], "Ge24": [-0.35, 6.58, 10.3], "Ge25": [3.63, 7.49, 2.4], "Ge26": [1.88, 1.79, 1.03], "Ge27": [6.91, 4.95, 11.27], "Ge28": [7.38, 5.02, 2.96], "Ge29": [11.21, 3.07, 3.67], "Ge30": [9.01, 1.97, 5.55], "Ge31": [6.43, 7.96, 3.19], "Ge32": [9.42, 6.96, 6.29], "Ge33": [11.46, 10.01, 1.29], "Ge34": [9.22, 1.82, 8.48], "Ge35": [9.28, 11.52, 6.87], "Ge36": [8.71, 6.24, 9.04], "O37": [11.63, 1.87, 2.5], "O38": [2.03, 3.4, 1.7], "O39": [2.29, 3.55, 7.04], "O40": [2.88, 4.55, 10.86], "O41": [0.54, 10.41, 0.48], "O42": [0.18, 3.42, 8.85], "O43": [-0.02, 9.72, 9.33], "O44": [9.75, 2.62, 7.01], "O45": [10.88, 11.55, 1.84], "O46": [1.59, 0.6, 2.27], "O47": [3.52, 6.52, 8.88], "O48": [2.37, 8.69, 2.14], "O49": [0.56, 1.89, -0.12], "O50": [5.15, 1.23, 10.16], "O51": [9.58, 0.33, 5.34], "O52": [1.99, 6.26, 6.47], "O53": [7.41, 7.42, 8.84], "O54": [8.11, 7.6, -0.08], "O55": [2.33, 1.67, 4.97], "O56": [-0.35, 4.98, 11.04], "O57": [7.47, 2.04, 8.59], "O58": [10.27, 6.95, 2.03], "O59": [6.99, 3.31, 3.04], "O60": [6.51, 3.29, 11.62], "O61": [4.78, 3.91, 1.82], "O62": [9.41, 0.08, 8.22], "O63": [2.63, 1.84, 9.15], "O64": [5.15, 8.23, 2.01], "O65": [6.4, 11.95, 7.29], "O66": [4.89, 1.72, 7.39], "O67": [8.73, 5.37, 3.98], "O68": [9.08, 5.65, 7.42], "O69": [2.01, 11.43, 6.69], "O70": [8.31, 10.18, 6.35], "O71": [6.22, 6.23, 3.46], "O72": [10.04, 9.28, 0.63], "O73": [10.02, 8.15, 7.45], "O74": [4.78, 3.89, 8.95], "O75": [5.81, 9.23, 7.19], "O76": [5.75, 1.04, 1.59], "O77": [2.24, 9.49, 4.76], "O78": [9.56, 2.81, 4.15], "O79": [-0.15, 12.2, 4.83], "O80": [3.34, 1.26, 0.28], "O81": [10.88, 10.87, 7.05], "O82": [10.2, 6.75, 9.81], "O83": [3.65, 7.04, 4.11], "O84": [11.3, 4.65, 2.97], "O85": [0.3, 7.75, 11.42], "O86": [0.6, 6.76, 8.8], "O87": [7.99, 8.47, 2.6], "O88": [8.1, 4.91, 10.01], "O89": [4.17, 11.19, 11.86], "O90": [10.01, 2.49, 9.87], "O91": [5.13, 8.65, 10.6], "O92": [2.62, 8.74, 7.64], "O93": [0.89, 7.09, 3.99], "O94": [7.26, 2.0, 5.72], "O95": [0.08, 3.34, 5.4], "O96": [2.45, 9.33, 10.61], "O97": [4.36, 10.87, 9.03], "O98": [10.63, 6.73, 5.05], "O99": [-0.19, 9.58, 3.14], "O100": [7.88, 5.41, 1.32], "O101": [7.87, 7.52, 5.71], "O102": [6.14, 9.1, 4.48], "O103": [7.12, 10.16, 9.5], "O104": [0.17, 9.12, 6.52], "O105": [5.48, 5.87, 10.8], "O106": [0.64, 1.18, 7.22], "O107": [3.06, 6.14, 1.46], "C108": [2.43, 4.57, 4.33]}}, "gap_in_hse06_ev": 5.16, "gap_in_r2scan_ev": 3.88, "levels": [{"charges": "+2/+1", "above_valence_edge_in_hse06_ev": 2.62, "below_conduction_edge_in_hse06_ev": 2.54, "above_valence_edge_in_r2scan_ev": 1.68, "notes_on_hse06": ["Here a carrier lies mainly on the film's atoms beyond the defect's first neighbours at charge +2, in a trap that the film has anyway or that the defect made."]}, {"charges": "+1/0", "above_valence_edge_in_hse06_ev": 4.2, "below_conduction_edge_in_hse06_ev": 0.96, "above_valence_edge_in_r2scan_ev": 3.13, "notes_on_hse06": ["Here the spin changes on the atoms beside the C, and hardly on the C itself."]}, {"charges": "0/−1", "above_valence_edge_in_hse06_ev": 3.14, "below_conduction_edge_in_hse06_ev": 2.01, "above_valence_edge_in_r2scan_ev": 2.23}, {"charges": "−1/−2", "above_valence_edge_in_hse06_ev": 4.61, "below_conduction_edge_in_hse06_ev": 0.55, "above_valence_edge_in_r2scan_ev": 3.72}, {"charges": "+1/−1", "above_valence_edge_in_hse06_ev": 3.67, "below_conduction_edge_in_hse06_ev": 1.49, "above_valence_edge_in_r2scan_ev": 2.68}], "vertical_levels": [{"from_charge": "+1", "to_charge": "+2", "above_valence_edge_in_hse06_ev": 1.53, "below_conduction_edge_in_hse06_ev": 3.63}, {"from_charge": "+1", "to_charge": "0", "above_valence_edge_in_hse06_ev": 5.28, "below_conduction_edge_in_hse06_ev": -0.13, "notes_on_hse06": ["Here it lies within the conduction band."]}, {"from_charge": "0", "to_charge": "+1", "above_valence_edge_in_hse06_ev": 1.73, "below_conduction_edge_in_hse06_ev": 3.42}, {"from_charge": "0", "to_charge": "−1", "above_valence_edge_in_hse06_ev": 4.93, "below_conduction_edge_in_hse06_ev": 0.23}, {"from_charge": "−1", "to_charge": "0", "above_valence_edge_in_hse06_ev": 1.06, "below_conduction_edge_in_hse06_ev": 4.1}, {"from_charge": "−1", "to_charge": "−2", "above_valence_edge_in_hse06_ev": 5.89, "below_conduction_edge_in_hse06_ev": -0.73, "notes_on_hse06": ["Here it lies within the conduction band."]}, {"from_charge": "−2", "to_charge": "−1", "above_valence_edge_in_hse06_ev": 2.91, "below_conduction_edge_in_hse06_ev": 2.25}], "u_by_charge_in_hse06_ev": {"0": -1.05, "−1": 1.47}, "states_in_hse06": [{"charge": "+2", "unpaired_electrons": 0, "carriers": "some trapped elsewhere in the film", "lowest_of_the_charges_tried_at_fermi_levels": "below 2.62 eV", "formation_energy_in_r2scan_ev": 1.91, "correction_included_in_hse06_ev": 1.46, "bonds_of_the_added_C": "O at 1.26, O at 1.28, Ge at 1.99 Å", "new_bonds_between_anions": ["O38–C108 at 1.28 Å", "O95–C108 at 1.26 Å"], "trapped_pairs": [{"what": "a pair of electrons", "mainly_on": [{"atom": "Ge9", "share": 0.55, "from_the_added_atom_angstrom": 3.6, "bonds": "O at 1.80, O at 1.81 Å"}, {"atom": "O39", "share": 0.13, "from_the_added_atom_angstrom": 3.6, "bonds": "Ge at 1.74, Ge at 1.81 Å"}, {"atom": "O55", "share": 0.12, "from_the_added_atom_angstrom": 4.2, "bonds": "Ge at 1.74, Ge at 1.80 Å"}]}], "unpaired_electrons_tried_in_either_method": [0, 2], "starts": {"HSE06": 2, "r²SCAN": 14}, "largest_force_ev_per_angstrom": 0.018, "relaxed_positions_of_atoms_that_moved_over_0.15_angstrom": {"Ge1": [4.87, 0.14, 0.26], "Ge3": [-0.03, 3.36, 10.34], "Ge4": [0.73, 9.26, 10.69], "Ge5": [4.37, 2.07, 9.22], "Ge6": [9.05, 8.3, 1.32], "Ge7": [1.71, 0.26, 5.83], "Ge8": [5.92, 10.83, 8.42], "Ge9": [3.98, 2.64, 5.57], "Ge10": [2.03, 6.21, 4.78], "Ge11": [1.81, 2.39, 7.82], "Ge12": [11.4, 9.16, 7.3], "Ge13": [0.27, 0.74, 3.07], "Ge14": [1.94, 6.85, 7.82], "Ge15": [7.09, 9.34, 6.02], "Ge17": [7.07, 1.68, 7.83], "Ge18": [5.6, 2.75, 1.6], "Ge19": [9.89, 5.88, 3.38], "Ge20": [2.95, 4.79, 1.28], "Ge21": [3.68, 5.23, 10.0], "Ge22": [1.83, 9.51, 6.32], "Ge24": [-0.53, 6.57, 10.13], "Ge25": [3.81, 7.47, 2.71], "Ge26": [2.42, 1.82, 1.08], "Ge27": [6.61, 4.99, 11.21], "Ge28": [6.94, 5.24, 2.87], "Ge30": [9.55, 2.23, 6.12], "Ge31": [6.48, 8.4, 3.24], "Ge32": [9.24, 7.0, 6.29], "Ge33": [11.65, 10.1, 1.16], "Ge34": [9.8, 1.44, 8.92], "Ge35": [9.55, 11.57, 6.79], "Ge36": [8.53, 6.24, 9.04], "O37": [11.25, 1.66, 2.79], "O38": [1.59, 4.44, 2.46], "O39": [2.89, 3.35, 6.84], "O40": [2.33, 5.48, 11.15], "O41": [0.7, 10.31, 0.36], "O42": [0.9, 3.41, 8.88], "O44": [10.33, 2.53, 7.65], "O45": [11.55, 11.79, 1.53], "O46": [1.81, 1.47, 2.64], "O47": [3.29, 6.1, 8.6], "O48": [2.32, 8.2, 2.14], "O49": [1.4, 2.91, 0.25], "O50": [5.22, 1.05, 10.34], "O51": [9.92, 0.64, 5.53], "O52": [1.68, 5.86, 6.41], "O54": [8.16, 7.79, -0.06], "O55": [3.15, 1.07, 5.29], "O56": [-0.66, 4.93, 10.67], "O57": [8.11, 1.83, 9.24], "O58": [9.95, 7.01, 2.07], "O59": [6.0, 3.74, 2.97], "O60": [6.13, 3.36, 11.68], "O61": [3.74, 3.14, 1.43], "O62": [9.74, -0.19, 8.29], "O63": [2.92, 1.3, 8.66], "O64": [5.04, 8.57, 2.25], "O65": [6.3, 12.33, 7.65], "O66": [5.55, 2.53, 8.01], "O67": [8.42, 4.98, 3.71], "O68": [8.84, 5.7, 7.39], "O69": [1.88, 11.14, 6.88], "O70": [8.28, 10.56, 6.24], "O71": [6.25, 6.67, 3.57], "O72": [10.09, 9.54, 0.69], "O74": [3.74, 3.5, 9.99], "O75": [5.89, 9.54, 7.25], "O76": [5.46, 1.03, 1.69], "O78": [10.28, 3.34, 5.0], "O79": [0.26, 12.17, 4.69], "O80": [3.15, 0.54, 0.21], "O81": [11.06, 10.75, 6.7], "O82": [10.03, 6.76, 9.74], "O83": [3.55, 6.97, 4.4], "O84": [10.95, 4.64, 2.72], "O85": [0.2, 7.69, 11.27], "O86": [0.4, 6.79, 8.65], "O87": [7.96, 8.93, 2.52], "O88": [7.86, 4.93, 10.02], "O89": [4.28, 10.92, 11.94], "O90": [10.97, 1.77, 10.16], "O92": [2.67, 8.38, 7.36], "O93": [0.71, 7.15, 4.1], "O94": [7.83, 2.36, 6.4], "O95": [0.78, 3.85, 4.41], "O96": [2.45, 9.16, 10.48], "O98": [10.27, 6.55, 4.95], "O99": [-0.14, 9.59, 3.0], "O100": [7.41, 5.57, 1.23], "O101": [7.79, 7.77, 5.7], "O102": [6.19, 9.5, 4.54], "O103": [7.08, 10.3, 9.64], "O104": [0.22, 8.83, 6.45], "O105": [5.18, 5.8, 10.63], "O106": [0.8, 1.35, 6.86], "O107": [4.07, 5.86, 2.0], "C108": [1.53, 4.59, 3.73]}}, {"charge": "+1", "unpaired_electrons": 1, "carriers": "on or beside the defect", "lowest_of_the_charges_tried_at_fermi_levels": "above 2.62 eV and below 3.67 eV", "formation_energy_in_r2scan_ev": 3.59, "correction_included_in_hse06_ev": 0.25, "bonds_of_the_added_C": "O at 1.33, O at 1.37, Ge at 1.93 Å", "new_bonds_between_anions": ["O38–C108 at 1.37 Å", "O95–C108 at 1.33 Å"], "atoms_with_most_spin": [{"atom": "C108", "spin": 0.59}], "other_minima": [{"uncorrected_energy_over_this_in_hse06_ev": 0.32, "unpaired_electrons": 1}], "unpaired_electrons_tried_in_either_method": [1, 3], "starts": {"HSE06": 2, "r²SCAN": 19}, "largest_force_ev_per_angstrom": 0.018, "relaxed_positions_of_atoms_that_moved_over_0.15_angstrom": {"Ge1": [4.92, 0.14, 0.23], "Ge3": [-0.01, 3.34, 10.33], "Ge4": [0.73, 9.27, 10.71], "Ge5": [4.41, 2.1, 9.19], "Ge6": [9.05, 8.26, 1.35], "Ge7": [1.69, 0.27, 5.79], "Ge8": [5.93, 10.86, 8.43], "Ge9": [3.75, 2.8, 5.35], "Ge10": [1.93, 6.08, 4.74], "Ge11": [1.84, 2.39, 7.8], "Ge12": [11.42, 9.16, 7.31], "Ge13": [0.23, 0.76, 3.04], "Ge14": [1.92, 6.86, 7.8], "Ge15": [7.09, 9.34, 6.03], "Ge17": [7.1, 1.72, 7.81], "Ge18": [5.62, 2.73, 1.6], "Ge19": [9.94, 5.84, 3.4], "Ge20": [2.95, 4.75, 1.36], "Ge21": [3.65, 5.22, 10.03], "Ge22": [1.85, 9.5, 6.3], "Ge24": [-0.51, 6.57, 10.15], "Ge25": [3.79, 7.39, 2.74], "Ge26": [2.45, 1.79, 1.05], "Ge27": [6.59, 5.01, 11.21], "Ge28": [6.97, 5.21, 2.88], "Ge29": [11.38, 3.18, 3.61], "Ge30": [9.6, 2.24, 6.08], "Ge31": [6.48, 8.35, 3.28], "Ge32": [9.25, 7.0, 6.31], "Ge33": [11.64, 10.08, 1.19], "Ge34": [9.82, 1.44, 8.89], "Ge35": [9.57, 11.57, 6.78], "Ge36": [8.54, 6.25, 9.07], "O37": [11.24, 1.69, 2.75], "O38": [1.61, 4.46, 2.46], "O39": [2.86, 3.38, 6.82], "O40": [2.33, 5.43, 11.21], "O41": [0.68, 10.31, 0.38], "O42": [0.93, 3.39, 8.88], "O44": [10.37, 2.52, 7.62], "O45": [11.46, 11.77, 1.55], "O46": [1.84, 1.33, 2.57], "O47": [3.24, 6.09, 8.63], "O48": [2.33, 8.16, 2.14], "O49": [1.4, 2.85, 0.24], "O50": [5.27, 1.06, 10.3], "O51": [9.94, 0.63, 5.51], "O52": [1.6, 5.88, 6.41], "O54": [8.15, 7.79, -0.06], "O55": [3.1, 1.13, 5.23], "O56": [-0.64, 4.92, 10.65], "O57": [8.15, 1.84, 9.22], "O58": [9.95, 6.97, 2.08], "O59": [6.05, 3.7, 2.98], "O60": [6.13, 3.37, 11.68], "O61": [3.77, 3.09, 1.42], "O62": [9.75, -0.19, 8.27], "O63": [2.98, 1.31, 8.61], "O64": [5.04, 8.5, 2.3], "O65": [6.3, 12.36, 7.66], "O66": [5.62, 2.6, 8.03], "O67": [8.48, 4.91, 3.66], "O68": [8.86, 5.7, 7.43], "O69": [1.89, 11.15, 6.83], "O70": [8.29, 10.56, 6.23], "O71": [6.3, 6.62, 3.65], "O72": [10.09, 9.5, 0.71], "O74": [3.75, 3.49, 9.99], "O75": [5.9, 9.56, 7.27], "O76": [5.53, 1.0, 1.66], "O77": [2.24, 9.5, 4.6], "O78": [10.33, 3.34, 4.98], "O79": [0.2, 12.2, 4.68], "O80": [3.2, 0.54, 0.16], "O81": [11.07, 10.74, 6.7], "O82": [10.04, 6.77, 9.77], "O83": [3.46, 6.9, 4.39], "O84": [11.09, 4.67, 2.79], "O85": [0.21, 7.69, 11.28], "O86": [0.39, 6.84, 8.67], "O87": [7.95, 8.88, 2.54], "O88": [7.86, 4.96, 10.05], "O89": [4.33, 10.92, 11.93], "O90": [10.98, 1.77, 10.14], "O92": [2.67, 8.39, 7.37], "O93": [0.67, 7.14, 4.11], "O94": [7.87, 2.36, 6.37], "O95": [0.91, 3.53, 4.41], "O96": [2.45, 9.18, 10.5], "O98": [10.25, 6.56, 4.96], "O100": [7.36, 5.61, 1.23], "O101": [7.79, 7.76, 5.76], "O102": [6.19, 9.47, 4.56], "O103": [7.08, 10.32, 9.66], "O104": [0.24, 8.83, 6.46], "O105": [5.19, 5.81, 10.57], "O106": [0.8, 1.32, 6.89], "O107": [4.13, 5.83, 1.97], "C108": [1.75, 4.39, 3.83]}}, {"charge": "0", "unpaired_electrons": 2, "carriers": "on or beside the defect", "formation_energy_in_r2scan_ev": 6.72, "bonds_of_the_added_C": "O at 1.33, Ge at 1.92, Ge at 1.93 Å", "new_bonds_between_anions": ["O38–C108 at 1.33 Å"], "atoms_with_most_spin": [{"atom": "C108", "spin": 0.69}, {"atom": "Ge20", "spin": 0.53, "from_the_added_atom_angstrom": 2.8, "bonds": "O at 1.76, O at 1.77, O at 1.92 Å"}, {"atom": "O38", "spin": 0.34, "from_the_added_atom_angstrom": 1.3, "bonds": "C at 1.33, Ge at 1.92 Å"}], "other_minima": [{"uncorrected_energy_over_this_in_hse06_ev": 0.07, "unpaired_electrons": 2}], "unpaired_electrons_tried_in_either_method": [0, 2], "starts": {"HSE06": 2, "r²SCAN": 23}, "largest_force_ev_per_angstrom": 0.015, "relaxed_positions_of_atoms_that_moved_over_0.15_angstrom": {"Ge1": [4.79, 0.14, 0.28], "Ge3": [-0.14, 3.35, 10.52], "Ge4": [0.71, 9.28, 10.63], "Ge5": [4.26, 2.09, 9.21], "Ge6": [9.21, 8.23, 1.32], "Ge8": [5.82, 10.82, 8.37], "Ge9": [2.13, 3.1, 5.16], "Ge10": [2.34, 6.28, 4.59], "Ge11": [1.6, 2.33, 7.92], "Ge12": [11.37, 9.13, 7.22], "Ge13": [0.18, 0.87, 3.0], "Ge14": [1.93, 6.91, 7.77], "Ge15": [7.03, 9.3, 6.08], "Ge16": [1.43, 8.85, 3.38], "Ge17": [6.9, 1.69, 7.79], "Ge18": [5.58, 2.69, 1.55], "Ge19": [10.06, 5.82, 3.26], "Ge20": [2.21, 5.64, 1.29], "Ge21": [3.5, 5.2, 10.04], "Ge23": [3.97, 9.87, 10.51], "Ge24": [-0.54, 6.56, 10.07], "Ge25": [3.96, 7.77, 2.57], "Ge26": [2.5, 1.97, 1.19], "Ge27": [6.49, 4.96, 11.11], "Ge28": [7.01, 5.17, 2.72], "Ge30": [9.33, 2.18, 6.03], "Ge31": [6.71, 8.27, 3.3], "Ge32": [9.2, 6.95, 6.24], "Ge33": [11.71, 10.16, 1.15], "Ge34": [9.69, 1.5, 8.87], "Ge35": [9.48, 11.55, 6.89], "Ge36": [8.5, 6.24, 9.02], "O37": [11.17, 1.78, 2.58], "O38": [2.03, 4.3, 2.65], "O39": [2.36, 3.51, 6.86], "O40": [2.11, 5.41, 11.08], "O41": [0.68, 10.35, 0.26], "O42": [0.7, 3.31, 9.02], "O43": [-0.07, 9.69, 9.13], "O44": [10.16, 2.53, 7.53], "O45": [11.52, 11.84, 1.47], "O46": [1.81, 1.46, 2.69], "O47": [3.19, 6.07, 8.59], "O48": [2.62, 8.81, 2.1], "O49": [1.18, 2.77, 0.42], "O50": [5.08, 1.02, 10.3], "O51": [9.68, 0.53, 5.55], "O52": [1.77, 6.18, 6.21], "O53": [7.34, 7.55, 8.89], "O54": [8.15, 7.92, -0.01], "O55": [2.65, 1.41, 5.25], "O56": [-0.71, 4.97, 10.75], "O57": [7.99, 1.79, 9.16], "O58": [10.17, 6.88, 1.87], "O59": [6.11, 3.68, 2.9], "O60": [6.14, 3.33, 11.63], "O61": [3.87, 3.05, 1.36], "O62": [9.81, -0.17, 8.36], "O63": [2.85, 1.3, 8.57], "O64": [5.43, 8.56, 2.15], "O65": [6.14, 12.33, 7.61], "O66": [5.46, 2.62, 8.07], "O67": [8.62, 4.85, 3.25], "O68": [8.81, 5.67, 7.37], "O69": [1.8, 11.26, 6.8], "O70": [8.19, 10.44, 6.63], "O71": [6.45, 6.55, 3.62], "O72": [10.17, 9.52, 0.68], "O73": [9.99, 8.11, 7.28], "O74": [3.52, 3.47, 9.94], "O75": [5.72, 9.52, 7.19], "O76": [5.64, 0.93, 1.63], "O77": [2.28, 9.64, 4.68], "O78": [9.86, 3.21, 4.78], "O79": [-0.02, 12.24, 4.66], "O80": [3.09, 0.56, 0.34], "O81": [10.97, 10.71, 6.64], "O82": [10.02, 6.77, 9.69], "O83": [3.75, 7.31, 4.27], "O85": [0.18, 7.7, 11.2], "O86": [0.35, 6.76, 8.56], "O87": [8.28, 8.7, 2.72], "O88": [7.82, 4.95, 9.99], "O89": [4.21, 10.91, 11.91], "O90": [10.71, 1.9, 10.2], "O92": [2.6, 8.53, 7.5], "O93": [1.07, 7.16, 3.7], "O94": [7.62, 2.34, 6.34], "O95": [0.37, 2.96, 5.09], "O96": [2.42, 9.11, 10.46], "O98": [10.16, 6.58, 4.84], "O99": [-0.03, 9.65, 2.97], "O100": [7.18, 5.68, 1.07], "O101": [7.71, 7.72, 5.78], "O102": [6.34, 9.49, 4.49], "O103": [7.0, 10.32, 9.58], "O104": [0.22, 8.87, 6.36], "O105": [5.1, 5.73, 10.42], "O107": [3.81, 6.28, 1.68], "C108": [2.48, 4.51, 3.88]}}, {"charge": "−1", "unpaired_electrons": 1, "carriers": "on or beside the defect", "lowest_of_the_charges_tried_at_fermi_levels": "above 3.67 eV and below 4.61 eV", "formation_energy_in_r2scan_ev": 8.94, "correction_included_in_hse06_ev": 0.26, "bonds_of_the_added_C": "Ge at 1.90, Ge at 1.90, Ge at 2.08 Å", "atoms_with_most_spin": [{"atom": "C108", "spin": 0.86}], "other_minima": [{"uncorrected_energy_over_this_in_hse06_ev": 0.3, "unpaired_electrons": 1}], "unpaired_electrons_tried_in_either_method": [1], "starts": {"HSE06": 2, "r²SCAN": 23}, "largest_force_ev_per_angstrom": 0.011, "relaxed_positions_of_atoms_that_moved_over_0.15_angstrom": {"Ge3": [-0.38, 3.37, 10.26], "Ge9": [2.08, 3.16, 5.02], "Ge11": [1.48, 2.5, 7.87], "Ge20": [3.12, 4.4, 1.88], "Ge21": [3.87, 5.21, 10.3], "Ge27": [6.76, 5.03, 11.31], "O37": [11.4, 1.76, 2.37], "O38": [1.78, 3.22, 1.81], "O39": [2.41, 3.44, 6.73], "O40": [2.91, 4.38, 11.47], "O42": [0.33, 3.51, 8.67], "O45": [10.77, 11.43, 1.84], "O46": [1.44, 0.49, 2.08], "O47": [3.07, 6.42, 9.31], "O49": [0.71, 1.87, -0.36], "O52": [2.22, 6.18, 6.51], "O55": [2.47, 1.44, 4.86], "O56": [-0.27, 4.99, 10.89], "O60": [6.23, 3.41, 11.69], "O61": [4.55, 3.46, 2.31], "O66": [5.0, 1.98, 7.44], "O74": [4.51, 4.01, 9.19], "O80": [3.34, 1.11, 0.29], "O83": [3.69, 7.26, 4.2], "O86": [0.4, 6.83, 8.62], "O88": [7.93, 4.94, 10.03], "O90": [10.16, 2.52, 9.77], "O93": [0.95, 7.14, 4.12], "O95": [0.29, 3.14, 5.11], "O105": [5.35, 5.96, 10.9], "O107": [3.37, 6.14, 1.54], "C108": [2.62, 4.58, 3.89]}}, {"charge": "−2", "unpaired_electrons": 0, "lowest_of_the_charges_tried_at_fermi_levels": "above 4.61 eV", "formation_energy_in_r2scan_ev": 12.67, "correction_included_in_hse06_ev": 1.11, "bonds_of_the_added_C": "Ge at 1.82, Ge at 1.84, Ge at 1.85 Å", "unpaired_electrons_tried_in_either_method": [0], "starts": {"HSE06": 1, "r²SCAN": 9}, "largest_force_ev_per_angstrom": 0.018, "relaxed_positions_of_atoms_that_moved_over_0.15_angstrom": {"Ge9": [2.12, 3.25, 5.24], "Ge10": [2.44, 6.21, 4.79], "Ge20": [3.15, 4.39, 2.39], "Ge21": [3.82, 5.14, 10.04], "Ge26": [1.97, 1.9, 0.98], "Ge27": [6.72, 4.96, 11.27], "O37": [11.42, 1.8, 2.46], "O38": [1.81, 3.44, 1.75], "O40": [2.46, 4.43, 10.69], "O55": [2.52, 1.52, 5.06], "O59": [6.8, 3.42, 3.09], "O61": [4.42, 3.39, 1.7], "O74": [4.76, 3.92, 9.12], "O77": [2.18, 9.64, 4.71], "O78": [9.66, 2.9, 4.27], "O80": [3.29, 1.04, 0.26], "O83": [3.68, 7.35, 4.18], "O88": [7.96, 4.97, 10.05], "O95": [0.3, 3.16, 5.23], "O105": [5.25, 5.8, 10.93], "O107": [3.39, 5.98, 1.64], "C108": [2.92, 4.53, 4.22]}}]}